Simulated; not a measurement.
{"formula": "C12H8Cu2N4S3", "space_group": "P2/c", "property": "band gap", "method": {"name": "HSE06, without phonons or spin–orbit coupling, but for the values that name the coupling", "program": "dft", "known_error": "In our tests on 80 compounds of Cu or Ag, HSE06 missed the measured gap by 0.35 eV on average, and was usually too narrow."}, "notes": ["Coordinates of k are in the reciprocal axes of the conventional cell."], "structure": {"cell": {"a": 8.961, "b": 5.658, "c": 14.464, "beta": 105.74}, "sites": [["Cu", "4g", 0.3716, 0.106, 0.0117], ["C", "4g", 0.0432, 0.1271, 0.653], ["C", "4g", 0.1043, 0.3404, 0.6955], ["C", "4g", 0.1296, 0.0052, 0.1061], ["C", "4g", 0.25, 0.4105, 0.6882], ["C", "4g", 0.3272, 0.2672, 0.6389], ["C", "4g", 0.3382, 0.4064, 0.4236], ["N", "4g", 0.2693, 0.0622, 0.5976], ["N", "4g", 0.3209, 0.4066, 0.954], ["H", "4g", 0.0702, 0.0649, 0.845], ["H", "4g", 0.0852, 0.1712, 0.072], ["H", "4g", 0.3029, 0.426, 0.2201], ["H", "4g", 0.4402, 0.3176, 0.6314], ["S", "2e", 0, 0.4669, 0.25], ["S", "4g", 0.3678, 0.1445, 0.3826]], "relaxed_in": "r²SCAN+rVV10", "starting_structure": "a measured one from the Crystallography Open Database"}, "values": {"band_gap_eV": 2.47, "gap_type": "direct", "valence_top_at": "zone-boundary point k = (0, 0.5, 0)", "conduction_bottom_at": "zone-boundary point k = (0, 0.5, 0)", "least_direct_gap_eV": 2.47, "band_gap_with_spin_orbit_eV": 2.47}, "ground_state": {"method": "r²SCAN+rVV10", "program": "dft", "energy_above_hull_meV_per_atom": 256, "band_gap_eV": 1.42, "magnetic_order": "none"}, "notes_on_the_results": {"notes": ["Spin–orbit coupling doesn't change the gap in r²SCAN on this structure, and so is taken not to change HSE06's.", "The remaining notes are on the crystal's structure and ground state.", "Its volume ends 7% smaller than in the measured structure from which it began. The calculation leaves out thermal and zero-point expansion."]}, "run_times": {"this_property": ["HSE06 single point with band energies (58 atoms, 18 k-points, bands at 6 k-points): 44 s on 32 vCPUs (AMD EPYC).", "r²SCAN single point, 2 runs (58 atoms): 9 s (12 k-points) and 19 s (60 k-points) on 16 vCPUs (AMD EPYC).", "r²SCAN single point with band energies, 2 runs (58 atoms, 12 k-points): 12 s (bands at 11 k-points) and 19 s (bands at 44 k-points) on 16 vCPUs (AMD EPYC).", "r²SCAN+SOC single point with band energies (58 atoms, 12 k-points, with a search for the band edges over many further k-points): 25 s on 16 vCPUs (AMD EPYC).", "Together these used 46 vCPU-minutes.", "Of these, the runs added for a study of the band edges with spin–orbit coupling (methods run: r²SCAN, r²SCAN+SOC) used 22 vCPU-minutes.", "A calculation may also rest on runs that weren't added for it."]}}